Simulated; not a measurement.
{"formula": "Sr2Ag2Ge", "space_group": "C2/m", "property": "plasma frequency and Fermi velocity", "method": {"name": "r²SCAN", "program": "The DFT code and BoltzTraP2 26.3.1", "known_error": "In our tests on 28 metals, its plasma frequencies missed the measured ones by 13% in the median and were mostly too high, most of all in the magnets Fe and FeSn, at 1.7 and 2.6 times the measured."}, "notes": ["BoltzTraP2 interpolated the bands from 1690 irreducible k-points. The sums over the Fermi surface are at 300 K, without spin–orbit coupling. The plasma frequency is Drude's, unscreened. All electrons are taken to have one mean free path λ, which isn't calculated. Correlations that make electrons heavier are left out."], "structure": {"cell": {"a": 11.501, "b": 4.539, "c": 12.114, "beta": 114.93}, "sites": [["Sr", "4i", 0.0939, 0, 0.387], ["Sr", "4i", 0.3038, 0, 0.8701], ["Ag", "4i", 0.0401, 0, 0.9075], ["Ag", "4i", 0.3893, 0, 0.3841], ["Ge", "4i", 0.4318, 0, 0.18]], "relaxed_in": "r²SCAN", "starting_structure": "a calculated one from the Alexandria database"}, "values": {"plasma_frequency_eV": 2.12, "rms_fermi_velocity_1e5_m_per_s": 3.05, "resistivity_times_mean_free_path_1e-16_ohm_m2": 39.1, "lowest_plasma_frequency_eV": 1.04, "highest_plasma_frequency_eV": 2.78, "resistivity_times_mean_free_path_along_best_axis_1e-16_ohm_m2": 25.4, "resistivity_times_mean_free_path_along_worst_axis_1e-16_ohm_m2": 115}, "ground_state": {"method": "r²SCAN", "program": "dft", "energy_above_hull_meV_per_atom": 79, "magnetic_order": "none"}, "notes_on_the_results": {"notes": ["The plasma frequency is 2.78 eV along b, 2.16 at 6° from c and 1.04 at 6° from the normal to the bc plane, with a root mean square of 2.12. On their own k-mesh, these sums have 0.53 states per eV and atom at the Fermi level.", "The resistivity times λ is 25.4 × 10⁻¹⁶ Ω m² along b, 34.7 at 7° from c and 115 at 7° from the normal to the bc plane, with a harmonic mean of 39.1."]}, "run_times": {"this_property": ["r²SCAN single point with band energies, 8 runs (10 atoms, 180 k-points): from 13 s (bands at 82 k-points) to 87 s (bands at 614 k-points) on 16 vCPUs (Intel Xeon), summing to 6.2 min.", "BoltzTraP2, band interpolation and Boltzmann transport, 4 runs (10 atoms, 6 bands): from 2 s (82 irreducible k-points) to 10 s (1,690 irreducible k-points) on 4 vCPUs, summing to 18 s.", "Together these used 1.7 vCPU-hours."]}}